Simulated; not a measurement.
{"formula": "TiAu", "space_group": "P4/mmm", "property": "magnetic moments under pressure", "method": {"name": "r²SCAN, from cells of slightly less and more volume with the shape and atoms relaxed, at 0 K", "program": "dft", "known_error": "In our tests of r²SCAN on three strongly magnetic metals, the net moment's fall with pressure was within 12% of the measured one in two of them, but three times too small in YFe₂, and in 29 crystals whose d ln m/d ln V was 1 or more, another meta-GGA found no magnetic order in half, and typically differed by a factor of two in the rest."}, "notes": ["The values leave out spin–orbit coupling.", "The remaining notes are on the crystal's structure and ground state.", "r²SCAN can give a metal moments that are too large, or that the real one lacks, and can choose the wrong order."], "caution": "The crystal's structure or ground state is in some doubt; see the notes after the results.", "values": {"log_moment_slope_with_log_volume": 0.9, "hydrostatic_bulk_modulus_GPa": 148}, "structure": {"cell": {"a": 2.93, "c": 3.938}, "sites": [["Ti", "1a", 0, 0, 0], ["Au", "1d", 0.5, 0.5, 0.5]], "relaxed_in": "r²SCAN", "starting_structure": "a calculated one from the Materials Project"}, "ground_state": {"method": "r²SCAN", "program": "dft", "energy_above_hull_meV_per_atom": 47, "magnetic_order": "antiferromagnetic"}, "notes_on_the_results": {"notes": ["With 2% less and more volume (steps of 0.02 in ln V), and the shape and atoms relaxed, in the same magnetic order, the pressure changes by +3.09 and −2.81 GPa, which is a bulk modulus of 148 GPa. Each 1% of volume changes a by 0.43% and c by 0.15%.", "The integral of the spin density's size, which is 0.51 μB per atom, changes by −1.73% when squeezed and by +1.87% when stretched, so d ln m/d ln V is 0.90.", "The remaining notes are on the crystal's structure and ground state.", "The crystal's relaxation began in space group Pm-3m with 2 atoms in the primitive cell, and didn't keep that symmetry.", "The crystal lies 47 meV per atom above another structure of this formula, one from the Materials Project in space group Pmma.", "Against the structure on which the magnetic orders were first compared, the lowest one's relaxation strains the crystal by up to 19.0%."]}, "run_times": {"this_property": ["r²SCAN relaxation in a fixed cell, 5 runs (4 atoms, 3,072 k-points, spin-polarised, 1 step): 10 to 21 s each on 16 vCPUs (AMD EPYC), summing to 74 s."]}}